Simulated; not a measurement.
{"formula": "Ba2GdNbO6", "space_group": "Fm-3m", "property": "magnetic ordering temperature, exchange couplings and magnons", "method": {"name": "r²SCAN fit to collinear orders' energies, with a classical Monte Carlo", "program": "The DFT code and UppASD 6.0.2", "known_error": "Our tests had too few crystals with such spins to give its error."}, "notes": ["These values belong to the calculated collinear order, which may well not be the real one, and another order would have others.", "The couplings are from the energies of collinear orders, with the relaxed crystal held. 10 runs were made, in cells of up to 40 atoms. The k-meshes have 16 to 36 points.", "The magnons are from linear spin-wave theory without anisotropy.", "The Curie–Weiss temperature is much rougher than an ordering temperature, and can have the wrong sign where couplings compete.", "A coupling's neighbours are the number of such pairs that an atom of its first site has, on average.", "With the same couplings, quantum spins S would have mean-field and Curie–Weiss temperatures (S + 1)/S times as large as these classical ones.", "The model leaves out the spins' dipolar energy, which matters where they order at a few kelvin.", "The remaining notes are on the crystal's structure and ground state.", "A measured crystal that otherwise matches it is reported with a distortion to a lower symmetry, which the calculated one lacks.", "In a wide-gap oxide of Ti, V, Nb, Ta, Mo or W, the gap in r²SCAN is typically 0 to 15% below the measured edge of absorption, by our tests.", "r²SCAN can choose the wrong magnetic order, or give one to a crystal that really has none."], "caution": "The crystal's structure or ground state is in some doubt; see the notes after the results.", "structure": {"cell": {"a": 8.521}, "sites": [["Ba", "8c", 0.25, 0.25, 0.25], ["Gd", "4a", 0, 0, 0], ["Nb", "4b", 0.5, 0.5, 0.5], ["O", "24e", 0.2659, 0, 0]], "relaxed_in": "r²SCAN", "starting_structure": "a calculated one from the Materials Project"}, "values": {"curie_temperature_K": 0.98, "mean_field_temperature_K": 1.2, "curie_weiss_temperature_K": 1.2, "model_keeps_the_order": true, "magnon_bandwidth_meV": 0.13, "spin_wave_stiffness_meV_Å2": 0.52, "exchange_stiffness_pJ_per_m": 0.01, "mean_spins_with_what_they_induce_μB": {"Gd": 7.0}, "chief_couplings": [{"pair": "Gd–Gd", "distance_Å": 6.03, "neighbours": 12, "J_meV": 0.03}, {"pair": "Gd–Gd", "distance_Å": 8.52, "neighbours": 6, "J_meV": 0.0}]}, "ground_state": {"method": "r²SCAN", "program": "dft", "energy_above_hull_meV_per_atom": 5, "magnetic_order": "ferromagnetic", "kind_of_order_is_decided_in_this_method": false}, "notes_on_the_results": {"notes": ["They are fitted to E = −Σ J e·e over pairs of unit vectors, so a positive J favours parallel spins. There are 2 couplings, out to 8.5 Å, which take in those of longer bonds. The fit misses the energies by 0.01 meV per spin, where those energies span 0.24 meV per spin.", "All of one atom's couplings add up to: Gd +0.32 meV.", "In the model this order is stable against every small turn, so no spiral, canting or other order lies lower.", "The remaining notes are on the crystal's structure and ground state.", "The crystal lies 5 meV per atom above another structure of this formula, a measured one (COD 1528500) in space group I4/m.", "The magnetic order is undecided, since the lowest states are too close to rank with confidence.", "The gap depends on the order: in r²SCAN and on the same k-points, another state, with opposed spins and no net moment, has a gap that is 0.23 eV wider."]}, "run_times": {"this_property": ["r²SCAN single point, 6 runs (spin-polarised): from 15 s (20 atoms, 32 k-points) to 40 s (40 atoms, 16 k-points) on 4 vCPUs (AMD EPYC), summing to 2.2 min.", "r²SCAN single point, 4 runs (40 atoms, 16 k-points, spin-polarised): 12 to 22 s each on 16 vCPUs (AMD EPYC), summing to 66 s.", "UppASD, classical Heisenberg Monte Carlo temperature scan with the model's ground state and spin waves (1 spin and 9 couplings per cell, supercells of some thousands of spins): 25 s on 16 vCPUs (AMD EPYC).", "Together these used 33 vCPU-minutes."]}}